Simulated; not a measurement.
{"formula": "RbTlRhCl6", "space_group": "P312", "property": "band gap", "method": {"name": "HSE06, without phonons or spin–orbit coupling", "program": "dft", "known_error": "We have no test on such magnets, and in our tests on 44 magnetic insulators of 3d metals HSE06 missed the measured gap by 0.7 eV on average."}, "notes": ["Whether the gap is direct is judged in the zone of the magnetic cell, which is twice as large as the crystal's primitive cell and folds its bands.", "In our tests on eight semiconductors of Ru or Ir, HSE06's gaps were 0.3 eV wider than measured on average, and r²SCAN's were the nearer in six.", "Spin–orbit coupling, which is left out, may narrow or close this gap.", "In our tests on 202 insulators with thallium, it took 0.15 eV off the gap in the median, and up to 1.0.", "The remaining notes are on the crystal's structure and ground state.", "r²SCAN+rVV10 can choose the wrong magnetic order, or give one to a crystal that really has none."], "values": {"band_gap_eV": 0.84, "gap_type": "indirect", "least_direct_gap_eV": 0.92, "band_gap_with_spin_orbit_eV": null, "sizes_of_the_largest_moments_within_atomic_spheres_μB": {"Tl": 0.27}}, "structure": {"cell": {"a": 6.903, "c": 6.695}, "sites": [["Rb", "1a", 0, 0, 0], ["Tl", "1d", "1/3", "2/3", 0.5], ["Rh", "1f", "2/3", "1/3", 0.5], ["Cl", "6l", 0.3938, 0.0575, 0.705]], "relaxed_in": "r²SCAN+rVV10", "starting_structure": "a calculated one from the Alexandria database"}, "ground_state": {"method": "r²SCAN+rVV10", "program": "dft", "energy_above_hull_meV_per_atom": 107, "band_gap_eV": 0.32, "band_gap_with_spin_orbit_eV": 0.31, "magnetic_order": "antiferromagnetic"}, "notes_on_the_results": {"notes": ["HSE06 with spin–orbit coupling isn't set up here for magnets. The change that the coupling makes in r²SCAN+rVV10 would leave a gap of 0.82 eV, but what it does to this partly filled shell there needn't hold in HSE06."]}, "run_times": {"this_property": ["HSE06 single point with band energies (18 atoms, 18 k-points, bands at 4 k-points, spin-polarised): 4.5 min on 16 vCPUs (Intel Xeon).", "PBEsol+U single point (18 atoms, 12 k-points, spin-polarised): 38 s on 4 vCPUs (Intel Xeon).", "HSE06 single point (18 atoms, 18 k-points, spin-polarised): 63 s on 16 vCPUs (Intel Xeon).", "Together these used 92 vCPU-minutes."]}}